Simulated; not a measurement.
{"fragment": "Ni(acac)2", "formula": "NiC10H14O4", "abbreviations": {"acac": "acetylacetonate, C5H7O2"}, "face": "Ni(111)", "about": "Part of a network of reactions for the thermal atomic layer deposition of Ni on itself. The slab was cut from the crystal at rev-vdW-DF2's lattice (a = 3.497 Å), and is 6.1 Å thick, with its lowest 50% of atoms held. It's a magnet in rev-vdW-DF2, with up to 0.7 μB on an atom, and the learned potentials that proposed its structures take no spin. In rev-vdW-DF2's tests of this slab with Cl, CO and an adatom, a finer k-mesh than the energies' moved an energy of adsorption by up to 0.01 eV (0.8%), a wider cell (where the site was the same) by 0.007 eV (0.4%), and more held layers by 0.01 eV (0.6%), where the percentages are of those energies' mean size. r²SCAN+rVV10 makes the clean slab a stronger magnet than rev-vdW-DF2 does (0.81 μB an atom against 0.65), and can stand apart on it: counted from CH₄ and H₂, it puts a C atom 0.48 eV higher, against at most 0.13 on the pure metals without spin.", "method": "Plane-wave PAW DFT. rev-vdW-DF2 made the structures and vibrations, from starts that learned potentials proposed, and r²SCAN+rVV10, optB88-vdW and RPBE are single points on those structures. optB88-vdW is close kin to rev-vdW-DF2, so their agreement shows little, and RPBE has no dispersion, so it binds large fragments too weakly. A star marks what is adsorbed. Each fragment is alone in its cell on a clean face, where a film that grows is crowded and rough. Energies are electronic, with no zero-point energy unless they say so. The slab is Ni100, with its lowest 50 atoms held, in a cell of 1.32 nm² by 22.5 Å, with a dipole correction. Its k-mesh is 2×2 shifted for structures and 2×2 shifted for energies, which are extrapolated from a Gaussian smearing of 0.2 eV. Each energy had a search for lower electronic states. rev-vdW-DF2's also tested for a magnet, and the other methods have spin only where it found one. Free molecules and solids were relaxed in rev-vdW-DF2 too, in cells and meshes of their own, and each method has one cutoff for them and the slab. Atoms count as bonded within 1.22 times the sum of their covalent radii plus 0.1 Å, and hollows of different stacking aren't told apart. Wavenumbers are with the slab held still, so by the reduced mass the stretch of a bond to one of its atoms is too low, by up to about half where that atom is much the lighter.", "search": "The learned potential PET-MAD relaxed 112 starts, which were made by bringing the free molecule down onto the face, and as that could put its centre on the slab, 72 more that were docked. It then tried 96 changes to the lowest. Another learned potential relaxed 144 more starts. DFT relaxed 4 of the proposed structures.", "known_errors": ["Against 9 binding energies of H, O and small molecules on Ru, Rh and Ir, derived from measurements, the mean absolute error was 0.33 eV (29% of the mean size) in rev-vdW-DF2, 0.49 (43%) in r²SCAN+rVV10, 0.33 (29%) in optB88-vdW and 0.29 (25%) in RPBE. In rev-vdW-DF2, all of them were too strong. RPBE's error is mostly that of NH₃ and two alkanes, which it binds too weakly or not at all. In rev-vdW-DF2, 7 differences between them of over 0.2 eV (0.61 on average) were 25% off, and 100% had the right sign. So rev-vdW-DF2 missed our pass mark (0.2 eV and 25%, with differences under 50% off and 85% right in sign). Trends between faces are barely tested. No measured case had a halogen, a precursor or a large ligand, or was on Mo or a compound.", "In all 26 whole reactions that were checked against tabulated enthalpies (of metal halides, carbonyls and RuO₄), all four methods put the way from the gaseous precursor to the film too far uphill, by a mean 1.6 to 1.9 eV a molecule (47% to 57% of the mean size). Their spread doesn't show this error, and how it's shared among the steps is unknown.", "A random 75 early fragments were searched again, about three times as hard and from another seed. In rev-vdW-DF2 that found a state over 0.1 eV lower (3% of a mean formation energy) in 6 of them, by at most 0.8 eV. The larger ones among them had had about 50 to 65 starts on PET-MAD, where later ones have 112."], "adsorption_energy_eV": {"reaction": "Ni(acac)2(g) → Ni(acac)2*", "rev-vdW-DF2": -2.17, "r²SCAN+rVV10": -2.93, "optB88-vdW": -2.18, "RPBE": 1.53, "range": "4.46 eV, 202% of their mean size (0.76 eV without RPBE)", "signs": "differ, but only by RPBE's"}, "formation_energy_eV": {"reaction": "Ni(solid) + 10 CH4(g) + 4 H2O(g) → Ni(acac)2* + 17 H2(g)", "rev-vdW-DF2": 8.97, "r²SCAN+rVV10": 9.48, "optB88-vdW": 8.6, "RPBE": 14.39, "range": "5.79 eV, 56% of their mean size (0.88 eV without RPBE)", "signs": "agree"}, "desorption": {"about": "Whole, by detailed balance with an ideal gas, assuming that every collision sticks with no barrier, on 15 sites a nm². It may react sooner. The adsorbate's atoms vibrate harmonically on a rigid slab, with imaginary modes and those under 50 cm⁻¹ raised to that, which understates the entropy of what is loosely bound.", "°C": [200, 300, 400], "rev-vdW-DF2_zero_point_change_on_adsorbing_eV": -0.12, "free_energy_of_adsorption_at_10_Pa_eV": {"rev-vdW-DF2": [-0.6, -0.25, 0.1], "r²SCAN+rVV10": [-1.35, -1.0, -0.66], "optB88-vdW": [-0.6, -0.25, 0.09]}, "log10_rate_constant_per_s": {"rev-vdW-DF2": [-2.7, 1.5, 4.3], "r²SCAN+rVV10": [-10.7, -5.2, -1.3], "optB88-vdW": [-2.7, 1.4, 4.3], "range": [8.0, 6.7, 5.6]}, "unbound_at_this_structure_or_too_weakly_bound_for_a_rate_in": ["RPBE"]}, "in_rev-vdW-DF2": {"bonded": "Ni to 2 Ni; C to 1 Ni (×4); O to 1 Ni (×3); C to 2 Ni", "bonds_to_the_slab_Å": {"Ni1–Ni(s)": [2.5, 2.59], "C6–Ni(s)": [2.01], "O7–Ni(s)": [2.08], "C8–Ni(s)": [2.18, 2.3], "C20–Ni(s)": [2.05], "O21–Ni(s)": [1.99], "C22–Ni(s)": [2.07], "C24–Ni(s)": [2.09], "O29–Ni(s)": [2.02]}, "own_bonds_Å": {"C2–C6": 1.51, "Ni1–O7": 1.89, "C6–O7": 1.36, "C6–C8": 1.47, "C8–C10": 1.45, "C10–C11": 1.51, "Ni1–O15": 1.88, "C10–O15": 1.29, "C16–C20": 1.51, "Ni1–O21": 1.92, "C20–O21": 1.38, "C20–C22": 1.45, "C22–C24": 1.44, "C24–C25": 1.51, "Ni1–O29": 1.9, "C24–O29": 1.36}, "bader_charge_e": -0.9, "bader_charges_e": {"Ni1": 0.95, "C2": 0.03, "C6": 0.49, "O7": -1.02, "C8": -0.15, "C10": 0.7, "C11": 0.02, "O15": -1.07, "C16": 0.03, "C20": 0.45, "O21": -1.03, "C22": -0.11, "C24": 0.49, "C25": 0.03, "O29": -1.03}, "work_function_eV": {"clean": 5.34, "with_it": 4.11}, "d_band_centre_of_the_bonded_atoms_when_clean_eV": -1.46, "moment_of_the_cell_μB": {"clean": 64.57, "with_it": 62.28}, "largest_move_of_a_slab_atom_Å": 0.18, "wavenumbers_cm-1": "61 68 83 93 114 151 159 163 169 173 182 188 214 220 225 232 240 250 259 266 271 291 313 330 352 374 401 415 443 457 458 523 540 545 606 639 657 805 813 829 855 863 906 946 962 982 986 988 995 998 1001 1069 1109 1160 1186 1206 1215 1238 1335 1337 1339 1341 1346 1381 1384 1397 1401 1405 1407 1414 1418 1420 1424 2897 2899 2900 2917 2950 2959 2987 2993 3005 3011 3013 3025 3030 3038", "poses_and_their_eV_above_it_on_the_structures_mesh": [["Ni to 2 Ni; C to 1 Ni (×4); O to 1 Ni (×3); C to 2 Ni", 0.0], ["Ni to 2 Ni; C to 1 Ni (×5); O to 1 Ni (×2); O to 2 Ni", 0.01], ["Ni to 2 Ni; C to 1 Ni (×6); O to 1 Ni (×4)", 0.02]], "structure_Å": "Ni1 0.00 0.00 2.11; C2 -4.04 -0.07 2.84; H3 -4.91 0.59 2.71; H4 -3.76 -0.10 3.91; H5 -4.31 -1.09 2.53; C6 -2.85 0.43 2.05; O7 -1.83 -0.47 2.05; C8 -2.61 1.87 2.02; H9 -3.49 2.46 2.32; C10 -1.36 2.46 2.46; C11 -1.38 3.81 3.14; H12 -0.45 4.35 2.93; H13 -2.23 4.41 2.81; H14 -1.44 3.64 4.23; O15 -0.27 1.79 2.61; C16 1.23 -3.76 2.99; H17 1.07 -3.34 4.01; H18 2.10 -4.43 3.01; H19 0.34 -4.35 2.72; C20 1.44 -2.62 2.02; O21 0.30 -1.87 1.81; C22 2.71 -1.91 2.06; H23 3.54 -2.49 2.47; C24 2.87 -0.48 2.10; C25 4.07 0.07 2.84; H26 4.35 1.07 2.45; H27 4.94 -0.59 2.75; H28 3.80 0.20 3.90; O29 1.85 0.41 2.05; Ni(s) 0.52 -1.28 -0.08; Ni(s) -0.61 0.93 -0.13; Ni(s) -3.15 0.93 0.13; Ni(s) -1.94 -1.20 0.10; Ni(s) -1.88 3.02 0.17; Ni(s) 1.84 -3.35 0.15; Ni(s) 3.14 -1.22 0.16; Ni(s) 1.85 0.92 0.10"}, "doubts": ["Some of these results are doubtful; see the notes after them."], "notes_on_the_results": {"doubts": ["It changes the cell's moment by -2.3 μB in rev-vdW-DF2, but by +0.5 in r²SCAN+rVV10, so their magnetic states may differ."]}, "run_times": ["a search for a fragment's poses with the learned potential PET-MAD (129 atoms): 4,428 s on 16 vCPUs (Intel Xeon).", "relaxations with a learned potential, and not DFT (129 atoms): 52 s on one shared H100.", "rev-vdW-DF2 relaxation of a slab, 5 runs (100 to 129 atoms): 535 to 1,353 s each on 16 vCPUs (AMD EPYC, Intel Xeon).", "rev-vdW-DF2 single point on a slab, with a search for lower electronic states, 4 runs (100 to 129 atoms): 277 to 1,181 s each on 16 vCPUs (AMD EPYC, Intel Xeon).", "r²SCAN+rVV10 single point on a slab, with a search for lower electronic states, 2 runs (100 to 129 atoms): 543 to 889 s each on 16 vCPUs (AMD EPYC).", "optB88-vdW single point on a slab, with a search for lower electronic states, 2 runs (100 to 129 atoms): 272 to 495 s each on 16 vCPUs (AMD EPYC).", "RPBE single point on a slab, with a search for lower electronic states, 2 runs (100 to 129 atoms): 229 to 292 s each on 16 vCPUs (AMD EPYC).", "rev-vdW-DF2 force constants of an adsorbate by finite differences in the DFT code, 5 runs (129 atoms): 1,636 to 4,984 s each on 16 vCPUs (AMD EPYC, Intel Xeon)."]}